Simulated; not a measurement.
{"formula": "SrTiGe2O7", "space_group": "C2", "property": "band gap under pressure", "method": {"name": "r²SCAN, from cells of slightly less and more volume with the shape and atoms relaxed, at 0 K", "program": "dft", "known_error": "In our tests of r²SCAN on nine mostly stiff crystals without moments, the gap's dE/d ln V was on average 1.0 eV from the measured one and its dE/dP 7 meV per GPa, though a soft crystal's error per GPa can be many times that."}, "notes": ["The remaining notes are on the crystal's structure and ground state.", "In a wide-gap oxide of Ti, V, Nb, Ta, Mo or W, the gap in r²SCAN is typically 0 to 15% below the measured edge of absorption, by our tests."], "caution": "Some of these results are doubtful; see the notes after them.", "structure": {"cell": {"a": 7.033, "b": 8.495, "c": 4.776, "beta": 98.83}, "sites": [["Sr", "2a", 0, 0, 0], ["Ti", "2a", 0, 0.5842, 0], ["Ge", "4c", 0.2214, 0.2637, 0.4328], ["O", "2b", 0, 0.1758, 0.5], ["O", "4c", 0.1222, 0.7705, 0.2539], ["O", "4c", 0.166, 0.4348, 0.2293], ["O", "4c", 0.2027, 0.6168, 0.7837]], "relaxed_in": "r²SCAN", "starting_structure": "a calculated one from the Alexandria database"}, "values": {"gap_slope_with_pressure_meV_per_GPa": null, "gap_slope_with_log_volume_eV": null, "least_direct_gap_slope_with_log_volume_eV": null, "hydrostatic_bulk_modulus_GPa": 113}, "ground_state": {"method": "r²SCAN", "program": "dft", "energy_above_hull_meV_per_atom": 56, "band_gap_eV": 3.48, "magnetic_order": "none"}, "notes_on_the_results": {"notes": ["With 2% less and more volume (steps of 0.02 in ln V), and the shape and atoms relaxed, the pressure changes by +2.25 and −2.29 GPa, which is a bulk modulus of 113 GPa. Each 1% of volume changes a by 0.21%, b by 0.62% and c by 0.21%, and the angles too.", "The r²SCAN gap changes by +87 meV when squeezed and by −100 meV when stretched. Those make no single slope. The squeezed side alone gives a dE/d ln V of −4.35 eV and the stretched side −4.99, and neither counts as a result.", "The least direct gap changes by +84 meV when squeezed and by −97 meV when stretched. Those make no single slope. The squeezed side alone gives a dE/d ln V of −4.20 eV and the stretched side −4.84, and neither counts as a result."]}, "run_times": {"this_property": ["r²SCAN relaxation in a fixed cell, 9 runs (11 atoms, 288 k-points): from 14 s (2 steps) to 30 s (6 steps) on 16 vCPUs (AMD EPYC), summing to 3.2 min.", "r²SCAN single point with band energies, 3 runs (11 atoms, 75 k-points): from 20 s (bands at 75 k-points) to 23 s (bands at 76 k-points) on 4 vCPUs (AMD EPYC), summing to 64 s.", "Together these used 56 vCPU-minutes."]}}